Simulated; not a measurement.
{"formula": "K2TlInCl6", "space_group": "R3", "property": "effective masses", "method": {"name": "r²SCAN+rVV10 without spin–orbit coupling or phonons, as the bare bands' conductivity masses, averaged over each edge's carriers at 300 K", "program": "The DFT code and BoltzTraP2 26.3.1", "known_error": "In our tests against HSE06 with spin–orbit coupling, r²SCAN's mean masses were 8% off for the electrons of 12 semiconductors and 13% off for the holes of nine, which were mostly too light."}, "notes": ["A carrier's mass is the harmonic mean over directions.", "The distance to the next band is the least at one k-point, among the states within 0.1 eV of the edge.", "Spin–orbit coupling on its heavy atoms can change the masses markedly.", "Coordinates of k are in the reciprocal axes of the conventional cell.", "The remaining notes are on the crystal's structure and ground state.", "Without spin–orbit coupling, the gap in r²SCAN+rVV10 of a halide of Tl or Pb is typically about 10% too narrow."], "values": {"electron_mass_mₑ": 0.76, "electron_masses_by_direction_mₑ": {"in the ab plane": 0.75, "along c": 0.79}, "electron_density_of_states_mass_mₑ": 1.5, "effective_density_of_conduction_states_at_300_K_per_cm3": 4.8e+19, "conduction_bottom_at": "zone-boundary point k = (0.5, 0, 0.5)", "distance_to_the_next_conduction_band_eV": 1.83, "hole_mass_mₑ": 1.9, "hole_masses_by_direction_mₑ": {"in the ab plane": 2.0, "along c": 1.6}, "hole_density_of_states_mass_mₑ": 4.4, "effective_density_of_valence_states_at_300_K_per_cm3": 2.3e+20, "valence_top_at": "zone-boundary point k = (0, 0.5, 1)", "distance_to_the_next_valence_band_eV": 0.91}, "structure": {"cell": {"a": 7.591, "c": 18.61}, "sites": [["K", "3a", 0, 0, 0], ["K", "3a", 0, 0, 0.4876], ["Tl", "3a", 0, 0, 0.2133], ["In", "3a", 0, 0, 0.7047], ["Cl", "9b", 0.035, 0.4139, 0.4451], ["Cl", "9b", 0.0807, 0.6939, 0.2888]], "relaxed_in": "r²SCAN+rVV10", "starting_structure": "a calculated one from the Alexandria database"}, "ground_state": {"method": "r²SCAN+rVV10", "program": "dft", "energy_above_hull_meV_per_atom": 48, "magnetic_order": "none"}, "run_times": {"this_property": ["r²SCAN+rVV10 single point with band energies (10 atoms, 3×3×3 k-mesh, bands at 40 k-points): 14 s on 4 vCPUs (Intel Xeon).", "r²SCAN+rVV10 single point with band energies, 4 runs (10 atoms, 3×3×3 k-mesh): from 17 s (bands at 265 k-points) to 40 s (bands at 320 k-points) on 16 vCPUs (Intel Xeon), summing to 1.8 min.", "BoltzTraP2, band interpolation and Boltzmann transport (10 atoms, 2 bands, 546 irreducible k-points): 6 s on 4 vCPUs (Intel Xeon).", "Together these used 30 vCPU-minutes."]}}